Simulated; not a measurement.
{"formula": "Na2Cr2AsS6", "space_group": "C2/m", "property": "Bader charges", "method": {"name": "r²SCAN, with Bader's analysis of the density", "program": "our DFT code", "known_error": "In our tests on over 100 crystals, our DFT code's and VASP's mean charges of an element differed by 0.01 e in the median, and by about 0.3 e at most, in perchlorates, where our DFT code's match a calculation with all the electrons."}, "notes": ["A Bader charge is not an oxidation state: in a salt it's usually smaller, and in an alloy it also counts how the atoms share the space.", "Our own script averages the atoms' charges, and gives any maximum of the density on a bond between two like atoms of a non-metal or metalloid to those atoms.", "The remaining notes are on the crystal's structure and ground state.", "r²SCAN can choose the wrong magnetic order, or give one to a crystal that really has none."], "caution": "The crystal's structure or ground state is in some doubt; see the notes after the results.", "structure": {"cell": {"a": 6.125, "b": 10.652, "c": 6.918, "beta": 106.73}, "sites": [["Na", "4g", 0, 0.1641, 0], ["Cr", "4h", 0, 0.3327, 0.5], ["As", "2c", 0, 0, 0.5], ["S", "4i", 0.2758, 0, 0.3022], ["S", "8j", 0.234, 0.1708, 0.6973]], "relaxed_in": "r²SCAN", "starting_structure": "a calculated one from the Alexandria database"}, "values": {"mean_charges_e": {"Na": 0.86, "Cr": 1.42, "As": 1.05, "S": -0.94}, "mean_basin_volumes_Å3": {"Na": 9.4, "Cr": 9.6, "As": 13.5, "S": 27.3}}, "ground_state": {"method": "r²SCAN", "program": "our DFT code", "energy_above_hull_meV_per_atom": 9, "magnetic_order": "ferromagnetic", "kind_of_order_is_decided_in_this_method": false}, "notes_on_the_results": {"notes": ["The remaining notes are on the crystal's structure and ground state.", "The magnetic order is undecided, since the lowest states are too close to rank with confidence.", "Without a U, the gap in r²SCAN of a compound with moments on an open d shell can be several times too narrow."]}, "run_times": {"this_property": ["Our DFT code, r²SCAN single point with Bader charges (11 atoms, 192 k-points, spin-polarised): 25 s on 16 vCPUs (Intel Xeon)."]}}